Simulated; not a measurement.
{"formula": "La2AuAlTe5", "space_group": "Cmc2_1", "property": "effective masses", "method": {"name": "r²SCAN+rVV10 without spin–orbit coupling or phonons, as the bare bands' conductivity masses, averaged over each edge's carriers at 300 K", "program": "The DFT code and BoltzTraP2 26.3.1", "known_error": "In our tests against HSE06 with spin–orbit coupling, r²SCAN's mean masses were 8% off for the electrons of 12 semiconductors and 13% off for the holes of nine, which were mostly too light."}, "notes": ["A carrier's mass is the harmonic mean over directions.", "The distance to the next band is the least at one k-point, among the states within 0.1 eV of the edge.", "Spin–orbit coupling on its heavy atoms can change the masses markedly.", "Coordinates of k are in the reciprocal axes of the conventional cell.", "The remaining notes are on the crystal's structure and ground state.", "Without spin–orbit coupling, a narrow gap in r²SCAN+rVV10 of a compound of Sb, Te, Hg or Tl can be too wide as well as too narrow.", "With spin–orbit coupling a gap in r²SCAN+rVV10 is usually too narrow, so it needn't be nearer the real one than the gap without."], "values": {"electron_mass_mₑ": 0.44, "electron_masses_by_direction_mₑ": {"along a": 0.33, "along b": 0.5, "along c": 0.55}, "electron_density_of_states_mass_mₑ": 0.41, "effective_density_of_conduction_states_at_300_K_per_cm3": 6.7e+18, "conduction_bottom_at": "Γ", "distance_to_the_next_conduction_band_eV": 0.27, "hole_mass_mₑ": 0.58, "hole_masses_by_direction_mₑ": {"along b": 0.3, "along c": 0.93, "along a": 1.3}, "hole_density_of_states_mass_mₑ": 0.95, "effective_density_of_valence_states_at_300_K_per_cm3": 2.3e+19, "valence_top_at": "near k = (0.07, 0, 0)", "distance_to_the_next_valence_band_eV": 0.19}, "structure": {"cell": {"a": 4.456, "b": 19.404, "c": 12.723}, "sites": [["La", "4a", 0, 0.1165, 0], ["La", "4a", 0, 0.1221, 0.3806], ["Au", "4a", 0, 0.2587, 0.5611], ["Al", "4a", 0, 0.4108, 0.2121], ["Te", "4a", 0, 0.0397, 0.6193], ["Te", "4a", 0, 0.3031, 0.341], ["Te", "4a", 0, 0.3165, 0.0425], ["Te", "4a", 0, 0.3671, 0.689], ["Te", "4a", 0, 0.492, 0.3893]], "relaxed_in": "r²SCAN+rVV10", "starting_structure": "a calculated one from the Alexandria database"}, "ground_state": {"method": "r²SCAN+rVV10", "program": "dft", "energy_above_hull_meV_per_atom": 59, "magnetic_order": "none"}, "run_times": {"this_property": ["r²SCAN+rVV10 single point with band energies, 7 runs (18 atoms, 80 k-points): from 19 s (bands at 1 k-point) to 2.7 min (bands at 161 k-points) on 16 vCPUs, summing to 9.6 min.", "BoltzTraP2, band interpolation and Boltzmann transport (18 atoms, 6 bands, 477 irreducible k-points): 10 s on 4 vCPUs (AMD EPYC).", "Together these used 2.6 vCPU-hours."]}}